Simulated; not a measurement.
{"formula": "MnNi4Ga", "space_group": "C2/m", "property": "Bader charges", "method": {"name": "r²SCAN, with Bader's analysis of the density", "program": "our DFT code", "known_error": "In our tests on over 100 crystals, our DFT code's and VASP's mean charges of an element differed by 0.01 e in the median, and by about 0.3 e at most, in perchlorates, where our DFT code's match a calculation with all the electrons."}, "notes": ["A Bader charge is not an oxidation state: in a salt it's usually smaller, and in an alloy it also counts how the atoms share the space.", "Our own script averages the atoms' charges, and gives any maximum of the density on a bond between two like atoms of a non-metal or metalloid to those atoms.", "Electrons between the atoms, as in an electride, count as an atom's unless the density has a maximum there.", "The remaining notes are on the crystal's structure and ground state.", "r²SCAN can give a metal moments that are too large, or that the real one lacks, and can choose the wrong order."], "values": {"mean_charges_e": {"Mn": 0.65, "Ni": -0.23, "Ga": 0.28}, "mean_basin_volumes_Å3": {"Mn": 10.2, "Ni": 11.6, "Ga": 11.6}}, "structure": {"cell": {"a": 8.069, "b": 3.451, "c": 5.166, "beta": 108.55}, "sites": [["Mn", "2a", 0, 0, 0], ["Ni", "4i", 0.3321, 0, 0.1656], ["Ni", "4i", 0.3344, 0, 0.6651], ["Ga", "2c", 0, 0, 0.5]], "relaxed_in": "r²SCAN", "starting_structure": "a calculated one from the Alexandria database"}, "ground_state": {"method": "r²SCAN", "program": "our DFT code", "energy_above_hull_meV_per_atom": 71, "magnetic_order": "antiferromagnetic"}, "run_times": {"this_property": ["Our DFT code, r²SCAN single point with Bader charges (12 atoms, 600 k-points, spin-polarised): 91 s on 16 vCPUs (AMD EPYC)."]}}